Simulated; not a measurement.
{"formula": "C10H8N2O", "space_group": "P-1", "property": "band gap under pressure", "method": {"name": "r²SCAN+rVV10, from cells of slightly less and more volume with the shape and atoms relaxed, at 0 K", "program": "dft", "known_error": "In our tests of r²SCAN on nine mostly stiff crystals without moments, the gap's dE/d ln V was on average 1.0 eV from the measured one and its dE/dP 7 meV per GPa, though a soft crystal's error per GPa can be many times that."}, "notes": ["Its molecules, chains or layers are only weakly bound to one another, so the modulus, and any slope per GPa, is rough.", "The remaining notes are on the crystal's structure and ground state.", "In a crystal of molecules, the gap in r²SCAN+rVV10 was typically 35 to 45% narrower than by G₀W₀ in our tests."], "caution": "Some of these results are doubtful; see the notes after them.", "structure": {"cell": {"a": 6.938, "b": 7.748, "c": 8.792, "alpha": 72.72, "beta": 74.33, "gamma": 68.39}, "sites": [["C", "2i", 0.1315, 0.3765, 0.1852], ["C", "2i", 0.1807, 0.1916, 0.1443], ["C", "2i", 0.2223, 0.16, -0.0067], ["C", "2i", 0.2292, 0.8666, 0.2619], ["C", "2i", 0.234, 0.7292, 0.4192], ["C", "2i", 0.2655, 0.9742, 0.9714], ["C", "2i", 0.2703, 0.8273, 0.114], ["C", "2i", 0.2999, 0.0826, 0.676], ["C", "2i", 0.3041, 0.9363, 0.8171], ["C", "2i", 0.3405, 0.7506, 0.8021], ["H", "2i", 0.0349, 0.5749, 0.7592], ["H", "2i", 0.087, 0.7764, 0.5024], ["H", "2i", 0.1627, 0.4809, 0.0755], ["H", "2i", 0.2246, 0.3617, 0.2732], ["H", "2i", 0.2261, 0.2786, 0.8907], ["H", "2i", 0.2563, 0.5877, 0.4059], ["H", "2i", 0.314, 0.6801, 0.1078], ["H", "2i", 0.3638, 0.7227, 0.4712], ["O", "2i", 0.1796, 0.048, 0.2772], ["N", "2i", 0.2945, 0.2067, 0.5622], ["N", "2i", 0.3681, 0.5952, 0.7963]], "relaxed_in": "r²SCAN+rVV10", "starting_structure": "a measured one from the Crystallography Open Database"}, "values": {"gap_slope_with_pressure_meV_per_GPa": null, "gap_slope_with_log_volume_eV": null, "least_direct_gap_slope_with_log_volume_eV": -0.57, "hydrostatic_bulk_modulus_GPa": 11.0}, "ground_state": {"method": "r²SCAN+rVV10", "program": "dft", "energy_above_hull_meV_per_atom": 287, "band_gap_eV": 2.54, "magnetic_order": "none"}, "notes_on_the_results": {"notes": ["With 2% less and more volume (steps of 0.02 in ln V), and the shape and atoms relaxed, the pressure changes by +0.24 and −0.20 GPa, which is a bulk modulus of 11.0 GPa. Each 1% of volume changes a by 0.28%, b by 0.31% and c by 0.25%, and the angles too.", "The r²SCAN+rVV10 gap changes by −22 meV when squeezed and by +12 meV when stretched. Those make no single slope. The squeezed side alone gives a dE/d ln V of 1.10 eV and the stretched side 0.60, and neither counts as a result.", "The least direct gap changes by +12 meV when squeezed and by −11 meV when stretched, so its dE/d ln V is −0.57 eV and its dE/dP is 52.2 meV per GPa.", "A slope of under 1 eV in the volume is within the method's error, so even its sign is unsure.", "The remaining notes are on the crystal's structure and ground state.", "Its volume ends 8% smaller than in the measured structure from which it began. The calculation leaves out thermal and zero-point expansion."]}, "run_times": {"this_property": ["r²SCAN+rVV10 relaxation in a fixed cell, 11 runs (42 atoms, 100 k-points): from 20 s (6 steps) to 2.7 min (10 steps) on 16 vCPUs, summing to 10 min.", "r²SCAN+rVV10 single point with band energies, 3 runs (42 atoms, 36 k-points): from 9 s to 32 s (both of those: bands at 79 k-points) on 16 vCPUs, summing to 58 s.", "Together these used 3.0 vCPU-hours."]}}